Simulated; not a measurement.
{"formula": "ScGa5", "space_group": "Cmmm", "property": "plasma frequency and Fermi velocity", "method": {"name": "r²SCAN", "program": "The DFT code and BoltzTraP2 26.3.1", "known_error": "In our tests on 28 metals, its plasma frequencies missed the measured ones by 13% in the median and were mostly too high, most of all in the magnets Fe and FeSn, at 1.7 and 2.6 times the measured."}, "notes": ["BoltzTraP2 interpolated the bands from 6072 irreducible k-points. The sums over the Fermi surface are at 300 K, without spin–orbit coupling. The plasma frequency is Drude's, unscreened. All electrons are taken to have one mean free path λ, which isn't calculated. Correlations that make electrons heavier are left out."], "structure": {"cell": {"a": 4.112, "b": 12.999, "c": 3.885}, "sites": [["Sc", "2a", 0, 0, 0], ["Ga", "2c", 0.5, 0, 0.5], ["Ga", "4i", 0, 0.3387, 0], ["Ga", "4j", 0, 0.1736, 0.5]], "relaxed_in": "r²SCAN", "starting_structure": "a calculated one from the Alexandria database"}, "values": {"plasma_frequency_eV": 6.63, "rms_fermi_velocity_1e5_m_per_s": 7.69, "resistivity_times_mean_free_path_1e-16_ohm_m2": 9.67, "lowest_plasma_frequency_eV": 6.01, "highest_plasma_frequency_eV": 7.35, "resistivity_times_mean_free_path_along_best_axis_1e-16_ohm_m2": 8.63, "resistivity_times_mean_free_path_along_worst_axis_1e-16_ohm_m2": 12.2}, "ground_state": {"method": "r²SCAN", "program": "dft", "energy_above_hull_meV_per_atom": 127, "magnetic_order": "none"}, "notes_on_the_results": {"notes": ["The plasma frequency is 7.35 eV along a, 6.47 along b and 6.01 along c, with a root mean square of 6.63. On their own k-mesh, these sums have 0.49 states per eV and atom at the Fermi level.", "The resistivity times λ is 8.63 × 10⁻¹⁶ Ω m² along a, 8.89 along b and 12.2 along c, with a harmonic mean of 9.67."]}, "run_times": {"this_property": ["r²SCAN single point with band energies (6 atoms, 400 k-points, bands at 129 k-points): 17 s on 4 vCPUs (Intel Xeon).", "r²SCAN single point with band energies, 9 runs (6 atoms, 400 k-points): from 7 s (bands at 335 k-points) to 46 s (bands at 3,036 k-points) on 16 vCPUs, summing to 2.7 min.", "BoltzTraP2, band interpolation and Boltzmann transport, 4 runs (6 atoms): from 13 s (6 bands, 335 irreducible k-points) to 40 s (6 bands, 2,290 irreducible k-points) on 4 vCPUs (AMD EPYC), summing to 85 s.", "BoltzTraP2, band interpolation and Boltzmann transport (6 atoms, 6 bands, 6,072 irreducible k-points): 2.7 min on 32 vCPUs (AMD EPYC).", "Together these used 2.3 vCPU-hours."]}}